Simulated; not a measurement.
{"material": "amorphous SiO₂/largely crystalline HfO₂ with an oxide layer of 50% Sc and 50% Y", "family": "dipole layers between amorphous silica and largely crystalline hafnia", "design": {"dopant": "Y", "codopant": "Sc", "share": 50}, "added_cations_1e14_per_cm2": {"Sc": 3.63, "Y": 3.63}, "method": "Learned potentials made this structure. NEP89 quenched the two films, and PET-MAD relaxed them, and then, with every mass set to 25 u, melted the middle of the stack at 5000 K, held it at 3200 K for 4.5 ps, cooled it to 1400 K in 9 ps and then to 100 K, and relaxed it. r²SCAN at 500 eV (PAW, Γ point, dipole correction) then relaxed it for up to 12 steps, towards 0.12 eV/Å. Atoms tagged 0 stayed where the potentials put them, and those tagged 2 moved as one body. The undoped stacks' and crystalline oxides' values were calculated beforehand in the DFT code, with the same PAW files. A threshold shift is the vacuum step of a blank, which is the same stack with a layer of HfO₂, less this stack's.", "check_against_measurements": "This method missed its check: for six elements, differences between mean shifts were 0.32 V off, where 0.25 was allowed and predicting no change gives 0.44. That supports a large change's direction, and not its size. The other quantities are unchecked. Measured with Sc alone, in other stacks: −0.05 V for a whole film of its oxide, with fixed charge taken out (Adachi et al., ECS Transactions 11(4), 157, 2007). Measured with Y alone, in other stacks: −0.14 V for 0.1 nm of its oxide, and −0.22 V for 0.7 nm (Zheng et al., IEEE Transactions on Electron Devices, 2022).", "limits": "There is no silicon channel, gate metal or fixed charge, and the layer was put at the interface by hand. The potentials have no explicit long-range electrostatics. PET-MAD's energies favour large dipoles more than r²SCAN's do, so it probably exaggerates differences between layers. The slab's free faces can set its gap. The melt's height is fixed by an assumed volume for each oxide, which the added thickness mostly repeats.", "note": "This is one small glass. Its step scatters from glass to glass by 0.6 to 1.2 V, depending on the layer, so only the mean of many is a prediction. A state's shares are as the DFT code divides it among the atoms, and another division would give other shares.", "zero_of_the_shifts": "The blank only adds HfO₂ to HfO₂, which should shift nothing, yet its vacuum step lies 0.26 ± 0.05 V from that of the stack with no layer, for an unknown cause. So the zero of these shifts is unsure by about that much, and those from the blank were mostly more negative than the measured ones.", "threshold_shift_of_all_cells_V": {"mean": -0.287, "standard_error": 0.081, "cells": 128, "mean_from_the_stack_with_no_layer": -0.023}, "r2SCAN": {"vacuum_step_hafnia_less_silica_eV": -1.58, "slab_gap_eV": 4.165, "highest_filled_state_shares": {"O": 0.95, "Si": 0.01, "Hf": 0.01, "Sc": 0.01, "Y": 0.01}, "lowest_empty_state_shares": {"O": 0.39, "Si": 0.0, "Hf": 0.61, "Sc": 0.0, "Y": 0.0}, "threshold_shift_V": -0.364, "largest_force_left_eV_per_angstrom": 0.763, "dopants": {"Sc": {"effective_coordination_number": 4.91, "oxygen_bond_angstrom": 2.09, "share_of_its_oxygens_on_Si": 0.24, "share_of_its_oxygens_on_Hf": 0.86}, "Y": {"effective_coordination_number": 5.77, "oxygen_bond_angstrom": 2.293, "share_of_its_oxygens_on_Si": 0.3, "share_of_its_oxygens_on_Hf": 0.78}}, "Si_O_Si_bridges": 41, "oxygens_on_one_Si": 13, "O_O_bonds": 0}, "structure_from_the_learned_potentials": {"cell_angstrom": [10.5, 10.5, 29.0], "elements": "O O O O O Si Si O Si Si Si Si O O O O O O Si O O O Si O Si Si O Si Si O O O O O O Si O O O O Si O O O O Si Si Si O O O Si Si Si O O O O O O O Si O O O Si O O Si Si O O Hf Hf O Hf Hf O Hf O O O O O Hf O O O O Hf O O Hf Hf Hf Hf Hf O Hf O O Hf Hf O O O O O O O O Hf O O Hf O Hf O O O O O Hf O O Hf O O O O O Hf O O O O Hf O Hf O O O Hf O O Sc Sc Y Sc O O O O Sc Y Y O O O O Y O O O", "tags": "11100010101011010011110001001100010111001110101101010011110111000111000021212112221112111112212111112221211122222222222121111112212221112112122211111111111111111111", "positions_angstrom": [[7.7, 1.358, 9.685], [1.193, 7.837, 9.774], [3.107, 10.386, 15.177], [3.056, 2.138, 5.33], [9.836, 2.84, 7.623], [6.588, 8.017, 8.58], [8.335, 5.735, 13.327], [6.633, 6.939, 7.375], [2.747, 8.207, 9.4], [5.746, 5.693, 6.887], [7.332, 2.792, 10.41], [9.728, 3.36, 6.068], [9.146, 10.078, 10.753], [4.992, 0.818, 11.416], [7.892, 8.933, 8.425], [1.662, 0.74, 12.103], [4.562, 0.267, 6.497], [6.863, 2.815, 7.563], [7.801, 5.924, 10.387], [2.986, 2.427, 10.59], [7.296, 2.789, 11.962], [6.694, 7.007, 9.853], [1.737, 2.535, 6.164], [1.404, 1.349, 7.24], [3.181, 6.99, 6.743], [0.376, 6.432, 9.955], [0.522, 5.616, 8.572], [4.098, 9.515, 7.364], [9.406, 1.33, 14.759], [4.744, 9.124, 12.958], [2.936, 9.624, 8.516], [5.341, 8.984, 8.253], [10.031, 4.957, 6.194], [8.602, 1.05, 13.338], [1.696, 6.51, 6.342], [1.472, 1.88, 11.012], [3.647, 8.171, 10.739], [2.221, 8.505, 12.928], [3.284, 7.019, 8.378], [5.412, 4.876, 8.249], [5.694, 10.374, 12.544], [0.682, 1.45, 9.674], [7.754, 4.317, 9.874], [1.871, 3.975, 6.932], [4.623, 3.302, 12.527], [6.883, 3.196, 5.968], [0.541, 4.453, 12.324], [4.44, 2.348, 11.281], [3.531, 8.483, 6.241], [9.045, 2.824, 15.256], [0.426, 2.668, 5.208], [3.639, 8.003, 12.381], [5.512, 3.273, 8.363], [0.095, 1.511, 8.195], [9.266, 6.571, 10.116], [7.526, 5.961, 11.962], [0.944, 5.657, 11.284], [9.614, 4.808, 13.011], [6.562, 4.777, 5.838], [9.801, 9.409, 13.299], [7.303, 9.911, 18.229], [8.473, 10.371, 9.276], [9.449, 0.382, 8.098], [4.343, 6.039, 6.163], [8.344, 2.953, 5.36], [8.72, 10.184, 12.362], [5.583, 2.844, 9.958], [4.053, 6.578, 12.96], [0.892, 5.282, 7.034], [4.426, 1.811, 6.121], [4.299, 2.592, 7.544], [5.72, 2.302, 5.273], [7.34, 1.776, 23.362], [9.237, 0.199, 18.089], [2.088, 0.632, 23.782], [0.353, 8.154, 19.53], [3.84, 1.783, 23.362], [0.061, 4.074, 17.59], [7.386, 8.492, 19.696], [2.084, 5.886, 23.79], [0.337, 3.036, 21.783], [9.088, 8.326, 23.731], [5.47, 9.498, 20.148], [3.747, 6.233, 19.264], [3.907, 2.892, 19.675], [5.592, 0.632, 23.785], [2.063, 2.299, 16.346], [8.708, 1.904, 19.044], [0.466, 6.188, 19.144], [7.359, 3.163, 19.714], [5.824, 1.831, 19.64], [0.335, 5.561, 21.975], [3.835, 7.036, 23.359], [0.759, 3.465, 15.609], [9.088, 9.694, 22.253], [5.428, 0.26, 18.443], [7.003, 6.705, 15.641], [6.033, 7.292, 18.925], [9.185, 5.547, 18.386], [9.131, 4.234, 20.108], [9.085, 5.884, 23.792], [0.337, 1.779, 23.362], [5.589, 9.697, 22.256], [3.572, 1.318, 18.497], [5.587, 5.888, 23.789], [0.836, 9.094, 15.432], [5.538, 4.286, 20.159], [2.055, 3.741, 19.857], [7.34, 0.311, 21.964], [5.587, 3.074, 23.736], [9.088, 3.071, 23.745], [2.087, 9.7, 22.253], [2.084, 8.327, 23.725], [0.336, 8.287, 21.772], [7.338, 7.033, 23.362], [0.336, 0.314, 21.967], [9.087, 4.443, 22.27], [7.347, 3.034, 21.783], [5.584, 8.328, 23.731], [2.073, 9.286, 20.158], [3.838, 8.288, 21.773], [4.176, 9.309, 17.754], [5.443, 5.501, 18.352], [2.069, 5.001, 15.875], [7.221, 5.053, 14.321], [1.567, 10.126, 13.827], [7.306, 4.554, 18.218], [7.342, 8.283, 21.775], [3.836, 5.56, 21.976], [10.259, 9.003, 17.79], [3.841, 0.314, 21.969], [5.587, 4.448, 22.267], [2.089, 3.074, 23.737], [0.55, 1.067, 18.371], [8.588, 6.704, 16.819], [5.812, 0.72, 13.913], [0.336, 7.035, 23.359], [4.083, 3.926, 17.945], [3.734, 8.208, 19.452], [9.086, 0.627, 23.783], [9.2, 9.637, 20.081], [7.339, 5.56, 21.975], [2.084, 4.447, 22.266], [3.839, 3.036, 21.78], [0.503, 1.4, 14.539], [0.217, 2.807, 19.374], [5.106, 9.926, 15.337], [3.579, 4.85, 14.103], [3.997, 2.397, 16.535], [9.026, 0.196, 15.923], [1.509, 4.148, 13.582], [7.145, 9.762, 12.167], [8.798, 7.117, 19.597], [9.488, 8.665, 15.28], [2.122, 5.468, 18.0], [1.966, 10.011, 17.208], [2.078, 7.879, 18.18], [0.488, 3.099, 11.468], [5.334, 6.024, 16.44], [8.664, 7.071, 14.172], [6.623, 2.851, 14.003], [6.596, 8.581, 15.413], [5.525, 0.977, 16.57], [4.859, 3.444, 15.15]]}, "structure_after_r2SCAN": {"cell_angstrom": [10.5, 10.5, 29.0], "elements": "O O O O O Si Si O Si Si Si Si O O O O O O Si O O O Si O Si Si O Si Si O O O O O O Si O O O O Si O O O O Si Si Si O O O Si Si Si O O O O O O O Si O O O Si O O Si Si O O Hf Hf O Hf Hf O Hf O O O O O Hf O O O O Hf O O Hf Hf Hf Hf Hf O Hf O O Hf Hf O O O O O O O O Hf O O Hf O Hf O O O O O Hf O O Hf O O O O O Hf O O O O Hf O Hf O O O Hf O O Sc Sc Y Sc O O O O Sc Y Y O O O O Y O O O", "tags": "11100010101011010011110001001100010111001110101101010011110111000111000021212112221112111112212111112221211122222222222121111112212221112112122211111111111111111111", "positions_angstrom": [[7.692, 1.329, 9.688], [1.142, 7.858, 9.727], [2.865, 10.589, 15.071], [3.056, 2.138, 5.33], [9.836, 2.84, 7.623], [6.588, 8.017, 8.58], [8.192, 5.682, 13.343], [6.633, 6.939, 7.375], [2.707, 8.202, 9.373], [5.746, 5.693, 6.887], [7.338, 2.782, 10.398], [9.728, 3.36, 6.068], [9.135, 9.973, 10.684], [4.927, 0.734, 11.262], [7.892, 8.933, 8.425], [1.548, 0.835, 12.101], [4.562, 0.267, 6.497], [6.863, 2.815, 7.563], [7.762, 5.892, 10.337], [2.925, 2.447, 10.57], [7.355, 2.828, 11.945], [6.658, 7.0, 9.85], [1.737, 2.535, 6.164], [1.404, 1.349, 7.24], [3.181, 6.99, 6.743], [0.318, 6.459, 9.928], [0.522, 5.616, 8.572], [4.098, 9.515, 7.364], [9.121, 1.163, 14.612], [4.624, 9.093, 12.864], [2.936, 9.624, 8.516], [5.341, 8.984, 8.253], [10.031, 4.957, 6.194], [8.454, 0.854, 13.152], [1.696, 6.51, 6.342], [1.396, 1.961, 10.994], [3.593, 8.1, 10.71], [2.11, 8.541, 12.834], [3.284, 7.019, 8.378], [5.412, 4.876, 8.249], [5.636, 10.277, 12.376], [0.652, 1.45, 9.672], [7.733, 4.296, 9.805], [1.871, 3.975, 6.932], [4.67, 3.215, 12.438], [6.883, 3.196, 5.968], [0.462, 4.481, 12.298], [4.404, 2.29, 11.2], [3.531, 8.483, 6.241], [8.648, 2.632, 15.076], [0.426, 2.668, 5.208], [3.51, 7.955, 12.335], [5.512, 3.273, 8.363], [0.095, 1.511, 8.195], [9.206, 6.584, 10.044], [7.515, 5.849, 11.909], [0.831, 5.72, 11.297], [9.603, 4.854, 13.164], [6.562, 4.777, 5.838], [9.709, 9.242, 13.214], [6.923, 9.617, 17.955], [8.458, 10.356, 9.245], [9.449, 0.382, 8.098], [4.343, 6.039, 6.163], [8.344, 2.953, 5.36], [8.627, 9.989, 12.25], [5.578, 2.81, 9.936], [3.873, 6.553, 12.985], [0.892, 5.282, 7.034], [4.426, 1.811, 6.121], [4.299, 2.592, 7.544], [5.72, 2.302, 5.273], [6.904, 1.435, 23.03], [8.844, -0.059, 17.854], [1.651, 0.292, 23.449], [-0.074, 7.82, 19.256], [3.403, 1.442, 23.029], [-0.373, 3.832, 17.371], [7.009, 8.115, 19.301], [1.648, 5.545, 23.457], [-0.1, 2.695, 21.451], [8.651, 7.985, 23.398], [5.102, 9.002, 19.796], [3.572, 6.038, 18.905], [3.506, 2.59, 19.327], [5.156, 0.292, 23.452], [1.665, 2.428, 16.242], [8.305, 1.613, 18.783], [0.075, 5.856, 18.929], [6.932, 2.858, 19.386], [5.392, 1.495, 19.395], [-0.102, 5.221, 21.642], [3.399, 6.695, 23.027], [0.365, 3.431, 15.365], [8.652, 9.353, 21.92], [5.054, -0.048, 18.16], [6.685, 6.63, 15.645], [6.133, 6.853, 18.07], [8.795, 5.268, 18.102], [8.673, 3.932, 19.816], [8.649, 5.543, 23.46], [-0.1, 1.438, 23.03], [5.152, 9.356, 21.924], [3.167, 1.004, 18.168], [5.151, 5.548, 23.456], [0.76, 8.97, 15.309], [5.141, 3.997, 19.811], [1.674, 3.482, 19.588], [6.903, -0.03, 21.632], [5.15, 2.734, 23.404], [8.652, 2.73, 23.412], [1.65, 9.359, 21.921], [1.648, 7.986, 23.393], [-0.1, 7.947, 21.44], [6.902, 6.692, 23.029], [-0.1, -0.026, 21.634], [8.65, 4.102, 21.937], [6.91, 2.693, 21.451], [5.147, 7.988, 23.399], [1.615, 9.085, 19.827], [3.402, 7.947, 21.441], [3.755, 9.022, 17.535], [5.09, 5.151, 17.92], [1.545, 5.089, 15.71], [7.07, 4.972, 14.298], [1.35, 10.121, 13.713], [6.939, 4.198, 17.839], [6.906, 7.942, 21.442], [3.4, 5.22, 21.644], [9.875, 8.736, 17.492], [3.404, -0.027, 21.636], [5.151, 4.108, 21.934], [1.653, 2.733, 23.404], [0.152, 0.808, 18.168], [8.47, 6.523, 16.592], [5.755, 0.616, 13.747], [-0.101, 6.694, 23.026], [3.719, 3.629, 17.623], [3.268, 7.947, 19.203], [8.65, 0.287, 23.45], [8.75, 9.3, 19.762], [6.903, 5.219, 21.643], [1.648, 4.106, 21.933], [3.403, 2.695, 21.447], [0.221, 1.311, 14.467], [-0.201, 2.558, 19.103], [4.835, 9.813, 15.026], [3.401, 4.911, 14.286], [3.555, 1.98, 16.13], [8.758, -0.023, 15.726], [1.468, 4.021, 13.464], [7.045, 9.585, 11.978], [8.466, 6.783, 19.43], [9.424, 8.415, 15.282], [1.754, 5.184, 17.811], [1.612, 9.831, 17.153], [1.66, 7.536, 17.987], [0.358, 3.179, 11.352], [4.884, 5.728, 16.016], [8.353, 7.08, 14.12], [6.396, 2.807, 13.904], [6.177, 8.431, 15.3], [5.256, 0.738, 16.374], [4.527, 3.19, 14.995]]}, "run_times": ["melt and quench of 2 cells with the learned potential PET-MAD, 64 runs (164 atoms): 2,066 to 5,312 s each on 4 vCPUs (AMD EPYC, Intel Xeon).", "r²SCAN relaxation, 128 runs (164 atoms): 88 to 698 s each on 16 vCPUs (AMD EPYC, Intel Xeon).", "HSE06 single point, 4 runs (164 atoms): 453 to 908 s each on 16 vCPUs (AMD EPYC, Intel Xeon)."]}